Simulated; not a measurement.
{"material": "amorphous SiO₂/largely crystalline HfO₂ with an oxide layer of 50% B and 50% Mo", "family": "dipole layers between amorphous silica and largely crystalline hafnia", "design": {"dopant": "Mo", "codopant": "B", "share": 50}, "added_cations_1e14_per_cm2": {"B": 3.63, "Mo": 3.63}, "method": "Learned potentials made this structure. NEP89 quenched the two films, and PET-MAD relaxed them, and then, with every mass set to 25 u, melted the middle of the stack at 5000 K, held it at 3200 K for 4.5 ps, cooled it to 1400 K in 9 ps and then to 100 K, and relaxed it. r²SCAN at 500 eV (PAW, Γ point, dipole correction) then relaxed it for up to 12 steps, towards 0.12 eV/Å. Atoms tagged 0 stayed where the potentials put them, and those tagged 2 moved as one body. The undoped stacks' and crystalline oxides' values were calculated beforehand in the DFT code, with the same PAW files. A threshold shift is the vacuum step of a blank, which is the same stack with a layer of HfO₂, less this stack's.", "check_against_measurements": "This method missed its check: for six elements, differences between mean shifts were 0.32 V off, where 0.25 was allowed and predicting no change gives 0.44. That supports a large change's direction, and not its size. The other quantities are unchecked. No measured shift was compared for B. No measured shift was compared for Mo.", "limits": "There is no silicon channel, gate metal or fixed charge, and the layer was put at the interface by hand. The potentials have no explicit long-range electrostatics. PET-MAD's energies favour large dipoles more than r²SCAN's do, so it probably exaggerates differences between layers. The slab's free faces can set its gap. The melt's height is fixed by an assumed volume for each oxide, which the added thickness mostly repeats.", "note": "This is one small glass. Its step scatters from glass to glass by 0.6 to 1.2 V, depending on the layer, so only the mean of many is a prediction. A state's shares are as the DFT code divides it among the atoms, and another division would give other shares.", "zero_of_the_shifts": "The blank only adds HfO₂ to HfO₂, which should shift nothing, yet its vacuum step lies 0.26 ± 0.05 V from that of the stack with no layer, for an unknown cause. So the zero of these shifts is unsure by about that much, and those from the blank were mostly more negative than the measured ones. This layer's mean shift is negative from the blank and positive from the stack with no layer, so the calculation doesn't show which way it moves a threshold.", "threshold_shift_of_all_cells_V": {"mean": -0.224, "standard_error": 0.072, "cells": 122, "mean_from_the_stack_with_no_layer": 0.048}, "r2SCAN": {"vacuum_step_hafnia_less_silica_eV": -0.777, "slab_gap_eV": 1.237, "highest_filled_state_shares": {"Si": 0.0, "O": 0.95, "Hf": 0.05, "B": 0.0, "Mo": 0.0}, "lowest_empty_state_shares": {"Si": 0.01, "O": 0.4, "Hf": 0.0, "B": 0.0, "Mo": 0.59}, "threshold_shift_V": -1.625, "largest_force_left_eV_per_angstrom": 0.36, "dopants": {"B": {"effective_coordination_number": 2.99, "oxygen_bond_angstrom": 1.367, "share_of_its_oxygens_on_Si": 0.27, "share_of_its_oxygens_on_Hf": 0.64}, "Mo": {"effective_coordination_number": 4.36, "oxygen_bond_angstrom": 1.809, "share_of_its_oxygens_on_Si": 0.31, "share_of_its_oxygens_on_Hf": 0.38}}, "Si_O_Si_bridges": 44, "oxygens_on_one_Si": 8, "O_O_bonds": 0}, "structure_from_the_learned_potentials": {"cell_angstrom": [10.5, 10.5, 30.0], "elements": "Si O O O O O Si Si Si O O Si O O O O Si O Si O O Si Si O O O Si O O Si O O Si Si O Si O Si O O Si Si Si O O O O O Si O O O O O O O O O Si O O O Si O Si O Si O O O Si O Hf Hf Hf O O O O O O O O O O O O Hf Hf Hf O O Hf Hf Hf O Hf Hf O Hf Hf O O O O O Hf O O O Hf Hf O Hf O O O Hf O Hf O O O O O O O O Hf O O O O O O Hf Hf Hf O Hf O O O O O O B O O O B O O O O B O O Mo O O Mo Mo B O O Mo O O O", "tags": "11100010111010010101100000010100011110001100100101010010101101101001010122221122211221111112112221212121112211112111221221111222221221212221112211111111111111111111111111", "positions_angstrom": [[9.813, 4.106, 11.323], [9.269, 4.817, 9.939], [3.935, 10.14, 9.856], [1.648, 9.165, 5.814], [3.771, 7.743, 5.436], [7.476, 1.032, 6.077], [1.429, 1.323, 14.283], [8.667, 5.42, 8.49], [10.17, 1.153, 11.859], [9.894, 10.126, 12.487], [5.682, 3.811, 11.277], [5.131, 8.196, 6.223], [8.479, 7.252, 13.699], [7.151, 5.95, 8.37], [3.136, 3.356, 7.379], [5.621, 6.485, 11.069], [9.757, 3.975, 6.467], [9.317, 2.552, 11.649], [4.71, 3.02, 7.351], [3.381, 2.661, 10.943], [2.107, 4.413, 9.441], [0.182, 9.459, 6.43], [2.316, 7.725, 6.132], [6.136, 0.165, 8.099], [9.752, 8.157, 6.092], [8.655, 4.036, 7.656], [6.038, 0.501, 6.539], [10.485, 7.507, 11.998], [9.465, 2.635, 5.662], [2.45, 4.037, 10.983], [4.958, 1.707, 6.413], [1.26, 6.576, 5.713], [10.224, 6.617, 6.277], [3.192, 9.07, 10.827], [5.525, 5.392, 13.436], [4.973, 2.575, 10.485], [1.56, 2.672, 15.11], [5.891, 5.716, 7.381], [1.317, 1.88, 8.68], [0.708, 3.971, 7.184], [5.57, 10.364, 9.639], [5.057, 5.195, 11.879], [0.189, 0.71, 8.839], [9.818, 6.382, 7.849], [8.093, 7.248, 11.083], [0.458, 9.828, 8.005], [9.933, 0.17, 5.714], [5.766, 1.155, 10.651], [9.016, 1.282, 6.43], [0.939, 1.59, 12.773], [6.062, 6.858, 6.207], [10.378, 0.611, 10.367], [9.345, 1.273, 8.051], [4.539, 5.926, 8.272], [3.45, 7.649, 10.092], [2.402, 7.455, 7.742], [9.26, 5.16, 12.425], [9.585, 5.311, 5.539], [0.563, 8.977, 12.29], [3.423, 5.117, 11.72], [4.741, 8.423, 7.793], [3.804, 9.062, 12.382], [9.087, 6.761, 12.283], [5.104, 2.772, 8.895], [6.576, 7.782, 11.308], [5.697, 9.625, 5.716], [1.774, 3.389, 8.25], [0.939, 4.016, 11.568], [5.662, 4.224, 6.781], [7.927, 2.274, 18.828], [3.788, 7.325, 8.549], [6.267, 9.038, 10.32], [4.318, 4.594, 24.124], [7.818, 9.846, 24.143], [6.068, 1.929, 23.028], [7.818, 0.814, 22.75], [6.491, 7.158, 20.583], [1.223, 5.194, 19.759], [6.069, 8.552, 24.512], [4.319, 3.341, 22.54], [7.822, 8.596, 22.557], [6.326, 1.979, 20.931], [0.115, 10.248, 17.849], [6.066, 5.741, 24.557], [6.064, 0.495, 24.564], [2.401, 2.392, 20.843], [9.489, 2.169, 20.932], [7.855, 8.762, 20.315], [4.076, 9.11, 20.409], [7.865, 7.681, 16.831], [5.241, 5.66, 16.718], [4.318, 0.813, 22.742], [7.733, 3.43, 20.437], [0.668, 3.446, 20.474], [4.317, 9.848, 24.14], [0.817, 0.815, 22.743], [0.818, 4.595, 24.13], [5.889, 6.412, 18.808], [4.32, 8.593, 22.556], [6.114, 0.93, 19.238], [7.816, 4.594, 24.128], [9.596, 7.38, 20.916], [2.568, 0.498, 24.56], [2.482, 1.638, 17.07], [4.514, 2.662, 19.049], [4.192, 7.699, 19.023], [2.569, 7.184, 23.037], [9.564, 3.302, 24.503], [0.668, 2.068, 18.992], [10.433, 5.455, 17.26], [2.567, 6.472, 18.996], [0.739, 8.764, 20.499], [9.571, 8.554, 24.513], [9.443, 0.964, 19.206], [9.301, 4.638, 20.171], [6.759, 1.329, 14.395], [7.818, 6.069, 22.744], [9.567, 1.932, 23.032], [7.786, 5.958, 17.964], [9.569, 7.185, 23.038], [2.57, 5.742, 24.558], [4.274, 0.102, 18.984], [7.76, 9.684, 15.896], [6.005, 9.779, 20.594], [2.217, 10.145, 20.19], [2.569, 3.302, 24.495], [0.813, 3.342, 22.546], [9.569, 0.497, 24.564], [2.568, 1.931, 23.026], [7.817, 3.342, 22.543], [3.527, 4.616, 14.961], [9.568, 5.742, 24.558], [0.819, 6.067, 22.744], [9.639, 10.01, 20.594], [0.818, 8.592, 22.556], [9.744, 6.23, 18.983], [0.818, 9.849, 24.139], [6.068, 7.184, 23.036], [6.067, 3.3, 24.497], [2.747, 1.438, 19.076], [4.889, 9.698, 14.954], [6.305, 8.129, 17.798], [4.319, 6.067, 22.739], [2.568, 8.554, 24.51], [6.434, 8.163, 12.893], [6.152, 4.368, 19.59], [1.242, 5.148, 17.06], [1.479, 8.83, 13.635], [9.981, 8.189, 16.035], [2.258, 9.117, 16.108], [4.841, 3.945, 19.308], [7.764, 10.31, 18.914], [6.621, 7.229, 15.108], [3.699, 7.391, 14.626], [5.971, 1.097, 17.067], [7.148, 7.543, 13.904], [2.233, 6.099, 17.071], [4.072, 5.068, 19.177], [3.296, 9.157, 14.178], [0.886, 7.657, 18.852], [2.823, 0.483, 14.207], [6.353, 0.218, 15.599], [0.552, 9.528, 16.3], [1.928, 2.708, 16.453], [1.671, 3.84, 17.132], [1.621, 9.332, 11.084], [4.651, 5.843, 15.086], [8.844, 8.062, 18.623], [2.523, 7.586, 20.935], [0.31, 0.381, 15.079]]}, "structure_after_r2SCAN": {"cell_angstrom": [10.5, 10.5, 30.0], "elements": "Si O O O O O Si Si Si O O Si O O O O Si O Si O O Si Si O O O Si O O Si O O Si Si O Si O Si O O Si Si Si O O O O O Si O O O O O O O O O Si O O O Si O Si O Si O O O Si O Hf Hf Hf O O O O O O O O O O O O Hf Hf Hf O O Hf Hf Hf O Hf Hf O Hf Hf O O O O O Hf O O O Hf Hf O Hf O O O Hf O Hf O O O O O O O O Hf O O O O O O Hf Hf Hf O Hf O O O O O O B O O O B O O O O B O O Mo O O Mo Mo B O O Mo O O O", "tags": "11100010111010010101100000010100011110001100100101010010101101101001010122221122211221111112112221212121112211112111221221111222221221212221112211111111111111111111111111", "positions_angstrom": [[9.832, 4.179, 11.34], [9.27, 4.838, 9.939], [3.921, 10.19, 9.801], [1.648, 9.165, 5.814], [3.771, 7.743, 5.436], [7.476, 1.032, 6.077], [1.527, 1.612, 14.134], [8.667, 5.42, 8.49], [10.151, 1.216, 11.83], [9.846, 10.213, 12.49], [5.696, 3.847, 11.278], [5.131, 8.196, 6.223], [8.45, 7.385, 13.638], [7.151, 5.95, 8.37], [3.136, 3.356, 7.379], [5.676, 6.503, 10.978], [9.757, 3.975, 6.467], [9.326, 2.632, 11.683], [4.71, 3.02, 7.351], [3.39, 2.704, 10.95], [2.109, 4.424, 9.431], [0.182, 9.459, 6.43], [2.316, 7.725, 6.132], [6.136, 0.165, 8.099], [9.752, 8.157, 6.092], [8.655, 4.036, 7.656], [6.038, 0.501, 6.539], [10.521, 7.614, 12.047], [9.465, 2.635, 5.662], [2.469, 4.083, 10.98], [4.958, 1.707, 6.413], [1.26, 6.576, 5.713], [10.224, 6.617, 6.277], [3.173, 9.143, 10.795], [5.55, 5.568, 13.387], [4.982, 2.605, 10.494], [1.596, 3.135, 14.569], [5.891, 5.716, 7.381], [1.317, 1.88, 8.68], [0.708, 3.971, 7.184], [5.556, 10.402, 9.62], [5.09, 5.256, 11.846], [0.189, 0.71, 8.839], [9.818, 6.382, 7.849], [8.149, 7.312, 11.021], [0.458, 9.828, 8.005], [9.933, 0.17, 5.714], [5.755, 1.171, 10.658], [9.016, 1.282, 6.43], [1.016, 1.573, 12.603], [6.062, 6.858, 6.207], [10.289, 0.648, 10.344], [9.345, 1.273, 8.051], [4.539, 5.926, 8.272], [3.453, 7.704, 10.089], [2.402, 7.455, 7.742], [9.294, 5.264, 12.418], [9.585, 5.311, 5.539], [0.556, 9.112, 12.267], [3.456, 5.178, 11.681], [4.741, 8.423, 7.793], [3.78, 9.235, 12.338], [9.117, 6.859, 12.26], [5.104, 2.772, 8.895], [6.611, 7.816, 11.189], [5.697, 9.625, 5.716], [1.774, 3.389, 8.25], [0.957, 4.092, 11.568], [5.662, 4.224, 6.781], [7.826, 3.26, 18.448], [3.788, 7.325, 8.549], [6.277, 9.057, 10.21], [4.221, 5.599, 23.762], [7.721, 10.852, 23.781], [5.97, 2.935, 22.666], [7.721, 1.82, 22.388], [6.38, 8.169, 20.3], [1.043, 6.251, 19.426], [5.972, 9.557, 24.15], [4.222, 4.346, 22.178], [7.724, 9.601, 22.195], [6.242, 2.924, 20.554], [0.201, 11.186, 17.785], [5.968, 6.746, 24.195], [5.967, 1.501, 24.202], [2.303, 3.424, 20.473], [9.399, 3.145, 20.564], [7.781, 9.784, 19.976], [3.978, 10.079, 20.04], [7.824, 8.413, 16.543], [5.245, 6.186, 16.675], [4.221, 1.819, 22.38], [7.614, 4.375, 20.083], [0.553, 4.456, 20.147], [4.22, 10.853, 23.777], [0.72, 1.82, 22.381], [0.72, 5.601, 23.768], [5.776, 7.351, 18.591], [4.223, 9.599, 22.194], [6.013, 1.879, 18.845], [7.719, 5.599, 23.766], [9.576, 8.387, 20.541], [2.471, 1.503, 24.198], [2.426, 2.79, 16.772], [4.423, 3.631, 18.701], [4.087, 8.642, 18.658], [2.472, 8.189, 22.675], [9.467, 4.307, 24.141], [0.563, 3.154, 18.621], [10.234, 6.452, 17.005], [2.471, 7.392, 18.619], [0.663, 9.812, 20.12], [9.474, 9.56, 24.151], [9.368, 1.968, 18.856], [9.19, 5.614, 19.979], [6.481, 1.784, 13.949], [7.721, 7.075, 22.382], [9.47, 2.938, 22.67], [7.694, 6.82, 17.857], [9.472, 8.19, 22.676], [2.472, 6.748, 24.196], [4.15, 1.072, 18.619], [7.741, 10.317, 15.491], [5.908, 10.748, 20.184], [2.152, 11.16, 19.934], [2.472, 4.308, 24.133], [0.716, 4.347, 22.184], [9.472, 1.502, 24.202], [2.471, 2.936, 22.664], [7.72, 4.347, 22.181], [3.585, 4.914, 15.035], [9.47, 6.748, 24.196], [0.722, 7.072, 22.382], [9.537, 11.012, 20.279], [0.721, 9.598, 22.194], [9.595, 7.152, 18.766], [0.721, 10.854, 23.777], [5.971, 8.19, 22.674], [5.97, 4.305, 24.135], [2.638, 2.447, 18.738], [4.925, 10.0, 14.797], [6.23, 8.947, 17.413], [4.222, 7.072, 22.377], [2.471, 9.56, 24.148], [6.433, 8.29, 12.734], [5.998, 5.336, 19.371], [0.961, 5.97, 16.63], [1.517, 9.092, 13.58], [9.951, 8.923, 15.872], [2.366, 9.562, 15.996], [4.71, 4.898, 19.058], [7.707, 11.288, 18.564], [6.586, 7.58, 15.0], [3.708, 7.665, 14.582], [5.919, 1.773, 16.655], [7.13, 7.742, 13.779], [2.093, 6.736, 16.79], [3.904, 6.009, 18.999], [3.282, 9.442, 14.147], [0.918, 8.796, 18.271], [2.938, 0.794, 14.088], [6.259, 0.76, 15.264], [0.667, 9.97, 16.521], [1.757, 3.571, 15.889], [1.052, 4.69, 16.185], [1.592, 9.402, 11.019], [4.701, 6.162, 15.02], [8.762, 8.999, 18.297], [2.373, 8.562, 20.525], [0.57, 0.765, 15.154]]}, "run_times": ["melt and quench of 2 cells with the learned potential PET-MAD, 64 runs (170 atoms): 2,168 to 5,358 s each on 4 vCPUs (AMD EPYC, Intel Xeon).", "r²SCAN relaxation, 128 runs (170 atoms): 112 to 1,341 s each on 16 vCPUs (AMD EPYC, Intel Xeon).", "HSE06 single point, 4 runs (170 atoms): 652 to 922 s each on 16 vCPUs (AMD EPYC, Intel Xeon)."]}